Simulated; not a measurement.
{"formula": "Ca2LaZn4Si4", "space_group": "Immm", "property": "vacancy", "of": {"defect": "Si vacancy", "site": ["Si", "4i", 0, 0, 0.3076], "charge": 0}, "method": {"name": "r²SCAN supercell, relaxed in a fixed cell", "program": "dft", "known_error": "In 25 pure metals the vacancy's energy was 0.3 eV from the measured one on average and up to 1.1 eV off; no alloy or metallic compound was checked, and of magnetic compounds only two oxides, whose O vacancies were 0.3 and 0.9 eV too high."}, "notes": ["It is in a supercell of 55 atoms that repeats every 9.4 Å.", "Its cell was run without spin, so no moment was looked for.", "In the compound the chemical potential of Si is at most its element's, and wherever it is lower, the vacancy costs less by as much.", "An element's sites are numbered in the order in which the structure lists them."], "values": {"formation_energy_with_its_atom_put_in_its_element_eV": 1.46, "the_same_with_no_atom_moved_eV": 1.6, "element_as": "Si (space group Fd-3m)", "change_of_net_moment_muB": null}, "structure": {"cell": {"a": 4.168, "b": 4.25, "c": 24.757}, "sites": [["Ca", "4i", 0, 0, 0.1474], ["La", "2b", 0, 0.5, 0.5], ["Zn", "4i", 0, 0, 0.4036], ["Zn", "4j", 0.5, 0, 0.2503], ["Si", "4i", 0, 0, 0.3076], ["Si", "4j", 0.5, 0, 0.4521]], "relaxed_in": "r²SCAN", "starting_structure": "a calculated one from the Open Quantum Materials Database"}, "ground_state": {"method": "r²SCAN", "program": "dft", "energy_above_hull_meV_per_atom": 14, "magnetic_order": "none"}, "notes_on_the_results": {"notes": ["Of the sites that DFT relaxed, the cheapest is Si1.", "Relaxing moves the nearest atoms: 5 Zn by 0.03 to 0.15 Å inwards.", "A learned potential (PET-OMat) gave DFT its first guesses, and found no other low minimum by pushing the atoms around this vacancy. Also relaxed: Si2, 0.65 eV higher (its largest move is Ca's 0.05 Å). That comparison is only on the relaxation's coarser k-points."]}, "run_times": {"this_property": ["The learned potential PET-OMat, relaxations of a supercell with a vacancy (54 atoms, 2 defect positions): 38 s on 16 vCPUs (Intel Xeon).", "r²SCAN relaxation in a fixed cell, 3 runs (18 k-points): from 43 s (55 atoms, 4 steps) to 59 s (54 atoms, 5 steps) on 16 vCPUs (AMD EPYC), summing to 2.5 min.", "r²SCAN single point, 5 runs: from 30 s (54 atoms, 18 k-points) to 3.6 min (54 atoms, 144 k-points) on 16 vCPUs (AMD EPYC), summing to 8.7 min.", "r²SCAN single point (11 atoms, 90 k-points): 13 s on 4 vCPUs (AMD EPYC).", "Together these used 3.2 vCPU-hours.", "Its runs, timed or not, include those on the perfect crystal, but not any shared ones behind its element's energy."]}}